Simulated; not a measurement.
{"material": "amorphous Al₄₁B₃₂Si₂₀Zn₇ oxide", "nominal_atomic_percent": {"Al": 15.98, "B": 12.48, "O": 61.01, "Si": 7.8, "Zn": 2.73}, "how_its_cells_were_made": "The learned potential PET-MAD-S 1.6 cooled 6 melts of about 100 atoms (starting temperature 3700 to 4300 K) at 100 to 120 K/ps, with its pressure corrected to DFT's, to 45% of their starting temperature, and then to 300 K in a few ps. VASP, in r²SCAN+rVV10 without spin, then relaxed each glass's atoms and volume at 0 K. Springs kept the hot anions from pairing. So fast a quench leaves more disorder than a real glass has, and the composition may really crystallise or unmix.", "cell": "Number 3 of 6. One cell's values scatter about the glass's.", "atoms_in_the_cell": {"Al": 16, "B": 14, "O": 63, "Si": 8, "Zn": 2}, "structure": {"method": "A learned potential's quench, last relaxed in r²SCAN+rVV10 by our DFT code.", "cubic_cell_side_angstrom": 10.654, "positions_angstrom": {"Al": [[6.51, 1.15, 3.08], [1.23, 3.31, 10.36], [9.32, 3.0, 9.65], [6.95, 2.33, 7.57], [4.76, 0.33, 5.66], [2.81, 1.3, 0.12], [5.61, 0.5, 8.99], [4.69, 6.35, 2.92], [6.52, 5.76, 9.61], [5.4, 3.85, 3.16], [9.36, 7.91, 5.59], [7.91, 5.93, 3.55], [8.92, 7.35, 0.65], [2.32, 5.2, 2.29], [0.16, 7.48, 8.6], [0.52, 0.38, 8.87]], "B": [[4.39, 5.17, 5.44], [0.72, 3.37, 6.37], [8.45, 7.39, 8.35], [3.42, 0.24, 8.21], [0.19, 5.27, 0.46], [4.58, 6.14, 7.69], [1.46, 5.51, 7.25], [1.58, 7.45, 5.68], [6.42, 0.08, 0.48], [1.59, 9.29, 10.28], [6.47, 2.71, 5.36], [2.11, 1.28, 6.48], [8.39, 10.06, 4.61], [6.69, 7.21, 1.47]], "O": [[6.75, 0.02, 1.77], [1.29, 6.21, 8.39], [7.21, 0.5, 7.94], [4.64, 7.43, 7.28], [3.34, 9.42, 2.78], [1.4, 4.12, 7.29], [0.99, 2.03, 6.27], [2.16, 8.45, 0.52], [6.27, 5.39, 3.26], [8.22, 6.61, 5.16], [9.75, 10.47, 8.08], [1.37, 2.19, 1.15], [3.75, 0.44, 9.5], [4.49, 6.52, 4.83], [5.09, 9.23, 5.32], [7.86, 7.16, 2.25], [2.68, 8.27, 5.65], [8.44, 2.85, 0.49], [1.03, 8.93, 9.09], [5.42, 2.28, 8.4], [4.03, 4.75, 2.31], [1.2, 4.81, 3.52], [1.52, 4.9, 0.74], [3.16, 1.15, 5.72], [9.33, 7.33, 9.55], [2.86, 2.88, 9.9], [6.04, 9.86, 10.2], [0.81, 8.59, 2.74], [6.42, 1.4, 10.47], [8.49, 9.56, 5.97], [2.11, 1.0, 3.31], [10.2, 6.22, 1.08], [3.88, 0.96, 1.4], [4.3, 5.12, 6.81], [0.4, 7.96, 5.36], [1.74, 6.12, 6.06], [9.14, 4.76, 3.41], [10.41, 3.97, 5.59], [10.58, 2.57, 3.39], [9.19, 9.16, 3.86], [6.03, 2.73, 1.87], [4.83, 0.72, 3.79], [5.45, 7.47, 1.85], [4.86, 5.72, 8.96], [7.61, 6.17, 8.26], [4.5, 10.54, 7.48], [1.47, 0.01, 10.43], [4.48, 4.08, 4.72], [0.18, 2.06, 9.4], [9.55, 7.36, 7.31], [6.28, 4.17, 10.35], [2.87, 6.91, 2.55], [6.03, 1.59, 6.0], [10.4, 4.38, 10.13], [7.1, 6.91, 0.16], [8.33, 3.12, 8.28], [6.6, 2.75, 4.03], [6.96, 3.65, 6.24], [2.09, 0.53, 7.75], [10.42, 0.33, 2.3], [7.7, 0.41, 4.21], [7.73, 8.61, 8.24], [9.42, 8.94, 1.1]], "Si": [[3.54, 0.37, 2.83], [8.29, 9.99, 7.64], [2.29, 8.38, 2.15], [10.49, 4.09, 3.93], [0.79, 1.54, 2.54], [4.27, 7.97, 5.77], [6.84, 2.85, 0.48], [10.09, 9.42, 2.45]], "Zn": [[8.02, 5.21, 6.58], [4.46, 3.68, 9.21]]}}, "density": {"method": "The volume that VASP's r²SCAN+rVV10 gave after the learned potential's quench.", "known_error": "It was 4% from the measured density (root mean square) in 45 oxide glasses and dense films.", "g_per_cm3": 2.67}, "thermal_conductivity": {"method": "Calculated by the harmonic theory of Allen and Feldman, in r²SCAN+rVV10 without spin, by our plane-wave PAW DFT code. That relaxed the cell's atoms again at its volume, to 0.003 eV/Å, and found its force constants by perturbation theory, at 500 eV and Γ. They were interpolated to 4×4×4 wavevectors, with the long-ranged forces of the Born charges. A mode's diffusivity sums its couplings to the others by the heat flux, and we gave that sum's delta function a Gaussian's standard deviation of 1.6 meV, which is four spacings of the lower half of the modes. The modes have Bose–Einstein statistics, and the structure is frozen at every temperature. Anharmonicity, the long free paths of sound waves, any electrons' heat and a film's interfaces are left out.", "known_error": "It usually reads low, and it failed its check on films. For about 55 bulk oxide glasses at room temperature, it gave a median 0.8 of the measured value, and 0.65 to 1.1 for eight in ten. About a quarter of those were measured as diffusivities, which we multiplied by our own heat capacities. For 19 oxide and nitride films the median was 0.8 too, but that range was 0.5 to 1.6, and it predicted the changes between one laboratory's films no better than assuming none. In–Zn and In–Ga–Zn oxides read 0.45 to 0.75, and no oxide of Hf or Zr could be checked. Other temperatures are nearly unchecked, and the cold values can be much lower still, as Si₃N₄'s was at 100 K.", "at_300_k_w_per_m_k": 0.876, "along_x_y_and_z_at_300_k_w_per_m_k": [0.807, 0.874, 0.948], "by_temperature_w_per_m_k": {"100 K": 0.401, "150 K": 0.578, "200 K": 0.709, "250 K": 0.805, "300 K": 0.876, "400 K": 0.972, "500 K": 1.03, "600 K": 1.07}}, "dielectric_response": {"method": "Perturbation theory in r²SCAN+rVV10 by our DFT code, on a shifted 2×2×2 mesh, with the ions' part from the harmonic modes at Γ. One soft mode can dominate that part in a cell.", "known_error": "These weren't themselves checked against measurements. In 356 oxide cells both constants were a median 2% above those of a method in VASP, whose static constant erred by about 25% against measured oxides. That one was 1.6 to 1.8 times too high for five of nine films with much La or Zr, and only 0.4 to 0.6 of the four highest measured constants, those of Nb₂O₅, SrTa₂O₆, LaLuO₃ and a bismuth borate.", "electronic_dielectric_constant": 2.49, "static_dielectric_constant": 5.79, "mean_born_charges_e": {"Al": 2.78, "B": 2.14, "O": -1.66, "Si": 3.24, "Zn": 2.07}}, "run_times": ["r²SCAN+rVV10 relaxation, perturbation theory with a field and Allen–Feldman sums in our DFT code (103 atoms): 385 s on 16 vCPUs (AMD EPYC)."]}